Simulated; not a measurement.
{"formula": "MgWO4", "space_group": "P2/c", "property": "the elastic constants, and the bulk, shear and Young's moduli", "method": {"name": "small strains, starting from the crystal as relaxed in r²SCAN+D4", "program": "our DFT code", "run_in": "r²SCAN+D4", "as_run": ["Our DFT code strained the relaxed crystal, in r²SCAN+D4."], "in_general": "The cell is strained slightly along each independent direction, its atoms are relaxed, and the elastic constants are read from the stresses, in the ground state's own method and magnetic order. The moduli are Hill's means for a dense polycrystal at 0 K. They say how a perfect crystal gives at first, and nothing of when it yields or breaks. Our DFT code, VASP or ABINIT gives the forces and stresses, and our own scripts fit the constants to them. Outside our DFT code they also relax the atoms, and they correct VASP's stress for its cutoff."}, "notes": ["Our DFT code strained the relaxed crystal, in r²SCAN+D4."], "structure": {"cell": {"a": 4.671, "b": 5.669, "c": 4.912, "beta": 90.47}, "sites": [["Mg", "2e", 0, 0.1709, 0.25], ["W", "2f", 0.5, 0.683, 0.25], ["O", "4g", 0.2427, 0.1221, 0.599], ["O", "4g", 0.2833, 0.3927, 0.0636]], "relaxed_in": "r²SCAN+D4", "starting_structure": "a measured one from the Crystallography Open Database"}, "values": {"bulk_modulus_in_GPa": 153, "shear_modulus_in_GPa": 70, "Young's_modulus_in_GPa": 181}, "notes_on_the_results": {"notes": ["Elastic constants in GPa (atoms relaxed under strains of about 1%, x along a and y in the plane of a and b): C₁₁ = 236, C₁₂ = 105, C₁₃ = 106, C₂₂ = 236, C₂₃ = 95.5, C₃₃ = 303, C₄₄ = 79.2, C₅₅ = 95.3, C₆₆ = 47.1, C₁₅ = 11.3, C₂₅ = −5.1, C₃₅ = 26.3, C₄₆ = −25.3.", "A polycrystal, by Hill's mean: bulk modulus 153 GPa, shear modulus 69.6 GPa, Young's modulus 181 GPa, Poisson's ratio 0.30.", "A scan of these strained cells with the program dftd4 found no sharp step in D4."]}, "run_times": {"this_calculation": ["Our DFT code, r²SCAN+D4 relaxation in a fixed cell for the elastic constants, 9 runs (12 atoms, 150 k-points): from 7 s (3 steps) to 76 s (9 steps) on 16 vCPUs, summing to 5.9 min.", "dftd4, D4 dispersion coefficients under strain (12 atoms): 2 s on 4 vCPUs (AMD EPYC).", "Together these used 95 vCPU-minutes."]}}